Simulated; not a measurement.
{"formula": "Np2H4S", "space_group": "R-3m", "property": "refractive index and optical absorption", "method": {"name": "r²SCAN by independent particles, moved to HSE06's gap, without excitons, local fields, phonons or spin–orbit coupling", "program": "dft", "known_error": "We have no test on magnets, and in our tests on 54 other crystals with direct gaps over 1.2 eV, it missed the refractive index measured below the gap by 3% on average."}, "notes": ["Spin–orbit coupling, which is left out, splits a partly filled f shell, and may change the gap and this spectrum markedly.", "The onsets share the error of HSE06's gap. We have no test on such magnets, and in our tests on four magnetic dioxides of actinides HSE06 missed the measured gap by 0.3 eV on average.", "Coordinates of k are in the reciprocal axes of the conventional cell.", "The remaining notes are on the crystal's structure and ground state.", "A partly filled 5f shell has several states in r²SCAN, and a calculation can end in one that is up to 0.1 eV per atom above the lowest, with another gap and another ranking of the magnetic orders.", "The ground state's moments on neptunium are the spins alone, without the orbital moments that spin–orbit coupling brings. The real moments on neptunium, and their order, may be quite different, or they may vanish.", "r²SCAN puts the filled 5f levels of neptunium too high and the empty ones too low, so the real gap may be much wider than r²SCAN's.", "r²SCAN can choose the wrong magnetic order, or give one to a crystal that really has none."], "caution": "Some of these results are doubtful; see the notes after them.", "values": {"refractive_index_at_long_wavelengths": 2.76, "electronic_permittivity": 7.62, "refractive_index_at_589_nm": 3.22, "refractive_index_at_589_nm_by_polarisation": {"across c": 3.35, "along c": 2.96}, "birefringence_at_long_wavelengths": 0.18, "birefringence_at_589_nm": 0.612, "abbe_number": null, "onset_of_direct_absorption_at_1_per_μm_eV": 1.96, "onset_above_band_gap_eV": 0.02, "onset_of_direct_absorption_at_10_per_μm_eV": 2.39, "direct_absorption_at_589_nm_per_μm": 5.0, "efficiency_of_an_ideal_solar_cell_0.5_μm_thick_by_direct_absorption_percent": 23.2}, "structure": {"cell": {"a": 3.834, "c": 21.261}, "sites": [["Np", "6c", 0, 0, 0.2445], ["H", "6c", 0, 0, 0.1359], ["H", "6c", 0, 0, 0.4331], ["S", "3a", 0, 0, 0]], "relaxed_in": "r²SCAN", "starting_structure": "a calculated one from the Alexandria database"}, "ground_state": {"method": "r²SCAN", "program": "dft", "energy_above_hull_meV_per_atom": 47, "magnetic_order": "antiferromagnetic"}, "notes_on_the_results": {"notes": ["Every transition is moved up by 1.54 eV, which makes the least direct gap 1.96 eV, as in HSE06. That is also its band gap, to within 0.02 eV.", "The transition across r²SCAN's least direct gap, at the zone-boundary point k = (0, 0.5, 1), is weak: its Kane energy 2|p|²/m is 0.07 eV, as a mean over polarisations (0.11 across c and 0.00 along c). No transition at that point up to 3.0 eV higher has a mean Kane energy of 1 eV.", "Some polarisation reaches 1 per μm at 1.96 eV, and at 2.30 eV all of them do, a spread of 0.35 eV. By axis, it is first reached at 1.96 eV across c and 2.28 eV along c.", "Up to 9 eV, the mean ε₂, smoothed by 0.1 eV, has peaks of 7.3 at 3.1 eV, 5.3 at 3.9 eV, 7.4 at 6.3 eV and 8.3 at 7.3 eV.", "Light of 589 nm lies above the direct gap, so the index there is the real part of a complex one, which we haven't tested and which can change fast with the wavelength. The mean index rises by 0.1095 from 656 to 486 nm, for an Abbe number of 20.3, which doesn't count, since the crystal absorbs at or near those wavelengths.", "Sunlight (AM1.5G) offers 16.0 mA/cm² above the band gap of 1.94 eV, of which a film 500 nm thick on a mirror, with no reflection at its front, absorbs 15.3. With only the radiative loss of a perfect absorber with that gap, a film's efficiency would be 23.2%. That is as uncertain as the absorption near the edge.", "The shift exceeds the gap that it corrects, so the strength of the absorption near the edge is uncertain. Where that absorption is strong, the index is uncertain too, even at long wavelengths. In a magnet one shift for all transitions is crude, and those within an ion's own shell, which colour many such crystals, are missing. Its magnetic order, with its orbitals, has less symmetry than the given structure, and so adds to any difference between polarisations. Domains, or warmth, would average that part out. With Np, spin–orbit coupling could lower the edge by anything from almost nothing to about 1.2 eV, and no value from this spectrum is corrected for that. If p, d or f levels of Np form a band edge, spin–orbit coupling mixes them, which can brighten a weak or forbidden transition, though not one that parity forbids, and can shrink the spread between polarisations. r²SCAN misplaces the f levels of Np, so the transitions from or to them are unreliable.", "The order of its spins splits polarisations that the given structure makes alike, so the spread of the onsets is unsure, and the birefringence may owe something to that order.", "The remaining notes are on the crystal's structure and ground state.", "A distortion to a lower symmetry shifts atoms by up to 0.01 Å, which is averaged out in the structure that is given."]}, "run_times": {"this_property": ["HSE06 single point with band energies, 2 runs (7 atoms, 100 k-points, bands at 4 k-points, spin-polarised): 3.0 to 6.8 min each on 16 vCPUs (Intel Xeon).", "PBEsol+U single point, with its SCF unconverged (7 atoms, 30 k-points, spin-polarised): 24 s on 4 vCPUs (Intel Xeon).", "PBEsol+U single point, 2 runs (7 atoms, 30 k-points, spin-polarised): 12 to 53 s each on 4 vCPUs (Intel Xeon).", "PBEsol+U search for the lowest filling of the orbitals (7 atoms, 30 k-points, spin-polarised, light settings): 73 s on 4 vCPUs (Intel Xeon).", "r²SCAN single point with independent-particle optics, 2 runs (7 atoms, 500 k-points, spin-polarised): 51 s (1 k-point for the optics, 33 empty bands) and 3.9 min (45 empty bands, k·p interpolation between the k-points) on 16 vCPUs (Intel Xeon).", "Together these used 4.1 vCPU-hours."]}}